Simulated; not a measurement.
{"formula": "Ti2AlC", "space_group": "P6_3/mmc", "property": "the optical frequencies, with the atoms that move in each", "method": {"name": "lattice dynamics at Γ, starting from the crystal as relaxed in B3LYP", "program": "our DFT code", "run_in": "B3LYP", "as_run": ["Our DFT code calculated the vibrations at Γ from displacements in B3LYP, for the relaxed crystal, in its magnetic order. No second code here has checked a metal's vibrations in a hybrid."], "in_general": "The harmonic frequencies at the zone centre of the primitive cell are calculated in the ground state's own method and magnetic order, for a metal or an insulator. They leave out the longitudinal shift, anharmonicity and the rest of the zone, so they can't show that a crystal is stable. Against 15 or more crystals' measurements, r²SCAN's and HSE06's highest frequency was typically 2 or 3% off, more if soft. Our DFT code gives the force constants, or VASP the forces on displaced atoms, from which our own scripts take them. The scripts impose the crystal's symmetry and the acoustic sum rule, and find the modes."}, "structure": {"cell": {"a": 3.075, "c": 13.719}, "sites": [["Ti", "4f", "1/3", "2/3", 0.583], ["Al", "2c", "1/3", "2/3", 0.25], ["C", "2a", 0, 0, 0]], "relaxed_in": "B3LYP", "starting_structure": "a calculated one from the Materials Project"}, "values": {"lowest_optical_vibration_at_Γ_in_cm⁻¹": 95, "highest_vibration_at_Γ_without_the_longitudinal_shift_in_cm⁻¹": 634}, "notes_on_the_results": {"notes": ["Our DFT code calculated the vibrations at Γ from displacements in B3LYP, for the relaxed crystal, in its magnetic order. No second code here has checked a metal's vibrations in a hybrid.", "Optical vibrations at Γ in cm⁻¹, each with the element that has the largest share of its kinetic energy: 95 (×2, 89% Ti), 145 (×2, 96% Al), 146 (91% Ti), 172 (×2, 80% Al), 253 (83% Al), 261 (×2, 100% Ti), 262 (×2, 96% Ti), 305 (79% Al), 371 (100% Ti), 394 (83% Ti), 581 (91% C), 594 (91% C), 633 (×2, 89% C), 634 (×2, 89% C).", "Each element's frequency in cm⁻¹, if one of its atoms moved in every primitive cell, all in step, with the other atoms held, as a root mean square over sites and directions: Ti 266, Al 204 and C 587. That leaves out the forces between an atom and its own copies, the nearest 3.1 Å away, so an atom that moved alone could be far faster. The root mean square of all the frequencies at Γ, with the three acoustic ones as zero, is 363 cm⁻¹."]}, "run_times": {"this_calculation": ["Our DFT code, B3LYP finite-difference Γ-point phonons with their ground state (8 atoms, 1,024 k-points, spin-polarised): 27 min on 32 vCPUs (AMD EPYC).", "Our DFT code, r²SCAN single point with band energies (8 atoms, 507 k-points, bands at 164 k-points): 8 s on 4 vCPUs (AMD EPYC).", "Together these used 14 vCPU-hours."]}}